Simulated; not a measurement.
{"formula": "Nb2NiSi2", "space_group": "Immm", "property": "electric field gradients and quadrupole couplings", "method": {"name": "r²SCAN", "program": "our DFT code", "known_error": "In our tests on 74 crystals, 83 quadrupole couplings of various elements lay typically 10% from the measured ones, and within 25% four times in five, though small ones can be far off."}, "notes": ["The gradients are for atoms at rest. Vzz is the tensor's principal value of largest size. A coupling is the size of eQVzz/h, for the isotope's tabulated quadrupole moment Q (Stone, IAEA, INDC(NDS)-0833, 2021).", "The gradient at Ni is less sure than the known error says. In our repeats of gradients over 0.3 × 10²¹ V/m² that passed our other checks, our DFT code's and VASP's sizes differed by over a quarter at 17 of 48 sites of Ni and 12 of 44 of Ir, against 4% of all others."], "caution": "Some of these results are doubtful; see the notes after them.", "values": {"sites": {"Nb": {"Vzz_1e21_V_per_m2": 3.65, "asymmetry": 0.72, "Vzz_axis": "along a", "isotope": "93Nb", "quadrupole_coupling_size_MHz": 28.2, "highest_NQR_line_MHz": 4.5}, "Ni": {"Vzz_1e21_V_per_m2": -3.63, "asymmetry": 0.32, "isotope": "61Ni", "quadrupole_coupling_size_MHz": 14.2, "highest_NQR_line_MHz": 7.23}, "Si": {"Vzz_1e21_V_per_m2": 3.21, "asymmetry": 0.11}}}, "structure": {"cell": {"a": 3.626, "b": 5.039, "c": 7.734}, "sites": [["Nb", "4i", 0, 0, 0.2998], ["Ni", "2b", 0, 0.5, 0.5], ["Si", "4g", 0, 0.2641, 0]], "relaxed_in": "r²SCAN", "starting_structure": "a calculated one from the Alexandria database"}, "ground_state": {"method": "r²SCAN", "program": "our DFT code", "energy_above_hull_meV_per_atom": 0, "magnetic_order": "none"}, "notes_on_the_results": {"notes": ["By Löwdin's projections, Nb's d orbitals hold 4.46 electrons, and dxy + dx²−y² − (dxz + dyz)/2 − dz² is +0.04, with z along the axis of Vzz. These counts move charge from anions to cations, so they compare only between sites with like neighbours, and to about 0.03 electron. A positive imbalance makes Vzz more positive, but uneven p orbitals, which aren't counted, often outweigh it.", "At Ni and Si, a coarser mesh of k-points may change the gradient by up to a quarter, or by 0.04 × 10²¹ V/m² where it is small."]}, "run_times": {"this_property": ["Our DFT code, r²SCAN single point with electric field gradients (5 atoms, 5,616 k-points): 12 s on 16 vCPUs (AMD EPYC).", "Our DFT code, r²SCAN single point with electric field gradients (5 atoms, 3,000 k-points): 22 s on 4 vCPUs (AMD EPYC).", "Our DFT code, r²SCAN single point (5 atoms, 1,536 k-points): 15 s on 4 vCPUs (AMD EPYC).", "Together these used 5.7 vCPU-minutes."]}}